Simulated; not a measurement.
{"formula": "ScRh4In3", "space_group": "I4/mmm", "property": "surface energy and work function", "of": {"face": "(1 0 1)", "terminations": ["Rh, with In at 0.54 Å, Rh at 1.07 Å, In at 1.61 Å, Rh at 2.14 Å and Sc at 2.67 Å beneath it as cut", "In, with Rh at 0.53 Å and Sc at 1.07 Å beneath it as cut"]}, "method": {"name": "r²SCAN on a slab", "program": "dft", "known_error": "In our r²SCAN tests, work functions were 0.2 eV too low on average and up to 0.7 (37 faces of 16 crystals), and five elements' mean surface energies within 21% of measurement; compounds' are untested."}, "notes": ["The surface stress is rough: in our test on one face of a metal, it went from 0.8 to 1.9 N/m with the mesh and the thickness.", "The cut breaks 26.0 Rh–In (2.76 to 2.78 Å), 16.3 Rh–Rh (3.18 to 3.20 Å), 9.8 In–In (3.20 Å), 6.5 Sc–In (3.20 Å) and 6.5 Sc–Rh (2.78 Å) bonds per nm², for the two new faces together.", "The slab's two sides differ, so its energy and stress are their means, and any pair of numbers is in the order of the terminations.", "The slab is bare and stoichiometric. A learned potential (PET-OMat) chose its cut and starting positions, from which r²SCAN relaxed it, with its middle held. A reconstruction may have been missed, and no other thickness was tried."], "values": {"mean_surface_energy_J_per_m2": 1.7, "work_function_eV": [4.62, 4.24], "mean_tensile_surface_stress_averaged_over_directions_N_per_m": 1.8, "outer_atoms_move_out_from_slab_middle_A": [{"Rh": -0.33}, {"In": -0.01}]}, "structure": {"cell": {"a": 4.53, "c": 12.785}, "sites": [["Sc", "2a", 0, 0, 0], ["Rh", "8g", 0, 0.5, 0.1258], ["In", "2b", 0, 0, 0.5], ["In", "4e", 0, 0, 0.2495]], "relaxed_in": "r²SCAN", "starting_structure": "a calculated one from the Alexandria database", "slab": {"atoms": 24, "thickness_A": 12.8, "surface_cell": {"a": 4.53, "b": 7.15, "gamma": 108.5}}}, "ground_state": {"method": "r²SCAN", "program": "dft", "energy_above_hull_meV_per_atom": 0, "magnetic_order": "none"}, "notes_on_the_results": {"notes": ["Another cut of this face gives 1.68 J/m², as the mean of its two sides.", "Another cut of this face gives 1.73 J/m²."]}, "run_times": {"this_property": ["The learned potential PET-OMat, first guess at the structure, which DFT may not use (8 atoms): 11 s on 4 vCPUs (AMD EPYC).", "The learned potential PET-OMat, screening and relaxations of candidate slabs, 3 runs (at most 112 atoms): from 19 s (1 face) to 2.0 min (14 faces) on 16 vCPUs (AMD EPYC), summing to 2.8 min.", "r²SCAN relaxation in a fixed cell (40 atoms, 24 k-points, cell with vacuum, 4 steps): 5 s on one H100 GPU.", "r²SCAN relaxation in a fixed cell (16 atoms, 64 k-points, cell with vacuum, 4 steps): 18 s on 4 vCPUs (Intel Xeon 6975P-C).", "r²SCAN relaxation in a fixed cell, 3 runs (cell with vacuum): from 29 s (24 atoms, 64 k-points, 4 steps) to 3.0 min (48 atoms, 24 k-points, 6 steps) on 16 vCPUs, summing to 5.9 min.", "r²SCAN single point, 7 runs: from 37 s (8 atoms, 1,740 k-points) to 3.7 min (48 atoms, 48 k-points, cell with vacuum) on 16 vCPUs, summing to 11 min.", "r²SCAN single point, 2 runs: 28 s (8 atoms, 1,584 k-points) and 54 s (16 atoms, 144 k-points, cell with vacuum) on 4 vCPUs.", "Together these used 5.4 vCPU-hours and 5 s of an H100.", "These runs were for 5 cuts of its faces together."]}}